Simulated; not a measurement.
{"formula": "CaGaO(BO3)", "space_group": "Ccc2", "property": "point defect", "of": {"defect": "Be on B's site"}, "method": {"name": "HSE06 supercell at one k-point, with the atoms held where r²SCAN left them after a search in PBEsol, and corrected for its size", "program": "VASP 6.6.1, with our DFT code for the band gap and the permittivities, and pydefect 0.10.1 for the correction"}, "notes": ["Charges from +3 to −1 were calculated, in a supercell of 84 atoms whose images lie 10.2 Å apart. There, at one mean-value k-point, away from Γ, VASP relaxed 15 defect structures with PBEsol, and then, with r²SCAN, the best at each charge that the defect held. A relaxation stops, often at its first step in the second functional, once it is predicted to gain under 4 meV more in the first or 8 meV in the second, and that gain is counted. One that runs out of steps may have up to 50 meV left. The size correction (after Kumagai and Oba) uses a static permittivity of 5.7 to 8.0 by axis.", "This Be has no valence electron left to give once the defect's charge is −1, so at +1 the further holes are on the host's atoms. Only the nearest neighbours are listed, so longer bonds may be left out.", "The remaining notes are on the crystal's structure and ground state.", "The gap in r²SCAN is typically 20 to 30% too narrow, by our tests."], "caution": "Some of these results are doubtful; see the notes after them.", "values": {"host_band_gap_eV": 5.86, "stable_charges": [2, 1, -1], "transition_levels": [{"charges": "+2/+1", "above_valence_band_eV": 0.84, "below_conduction_band_eV": 5.02}, {"charges": "+1/-1", "above_valence_band_eV": 1.64, "below_conduction_band_eV": 4.21}]}, "structure": {"cell": {"a": 8.302, "b": 15.485, "c": 5.846}, "sites": [["Ca", "8d", 0.1421, 0.0909, 0], ["Ga", "8d", 0.0178, 0.2941, 0.2731], ["B", "8d", 0.24, 0.3917, 0.5401], ["O", "8d", 0.0368, 0.2288, 0.0182], ["O", "8d", 0.129, 0.0569, 0.5735], ["O", "8d", 0.1528, 0.3701, 0.7333], ["O", "8d", 0.1971, 0.3641, 0.3229]], "relaxed_in": "r²SCAN", "starting_structure": "a measured one from the Crystallography Open Database"}, "ground_state": {"method": "r²SCAN", "program": "our DFT code", "energy_above_hull_meV_per_atom": 10, "magnetic_order": "none"}, "notes_on_the_results": {"notes": ["VASP then ran HSE06 on four of the defect's structures and on the perfect cell, with the atoms held. Those are the states that were stable in r²SCAN or might become so, and the hybrid hasn't tested any other charge. The valence-band top is the perfect cell's highest level, moved by r²SCAN's step from its k-point to the true top, and the gap of 5.9 eV is HSE06's by our DFT code.", "As the Fermi level rises through the gap, the defect's charge goes from +2 to +1, then −1. (+2/+1) lies 0.84 eV above the valence-band top and 5.02 eV below the conduction-band bottom. (+1/−1) lies 1.64 eV above the valence-band top and 4.21 eV below the conduction-band bottom. It takes more than one electron at once (negative U), and there the charge 0 lies 0.14 eV higher.", "Counting from the valence-band top, the study from r²SCAN's energies, in the same gap, has (+2/+1) at 0.82 eV; (+1/0) at 1.45 eV; (0/−1) at 1.67 eV.", "At a charge of −1, it has 3 O at 1.51 to 1.54 Å, where B had 3 O at 1.38 Å. At a charge of +1, it has 4 O at 1.51 to 1.72 Å, where B had 3 O at 1.38 Å, and lies 0.9 Å off the site, and one Ga atom has moved 0.9 Å away from the defect's site, and two O have formed a bond of 1.53 Å. At a charge of +2, with one unpaired electron and 94% of the atoms' spin on two O, it has 3 O at 1.47 to 1.62 Å, where B had 3 O at 1.38 Å (of which 1 O is now 1.86 Å away), and lies 1.1 Å off the site, and one Ga atom has moved 1.0 Å away from the defect's site, and two O have formed a bond of 1.37 Å.", "At a charge of +2, HSE06 leaves a force of 1.3 eV/Å, net of any in the perfect cell, on an atom, so that state might gain up to some tenths of an eV by relaxing.", "In the study in r²SCAN, the last hole at a charge of +2 is bound hardly more deeply, if at all, than one that traps itself in the perfect crystal, which gains 1.03 eV with its self-interaction avoided. So it may belong or pass to the host, and that charge may not be stable. HSE06 often makes so wide a gap too narrow, by a few tenths of an eV or, in the widest, by over 2 eV, so levels may lie further from one edge or both than is given, and one just inside the true gap may be missed."], "on_the_method": {"known_error": "Only two deep acceptors' levels were checked, which were 0.06 and 0.13 eV deeper than measured."}}, "run_times": {"this_property": ["Our DFT code, r²SCAN single point (28 atoms, 24 k-points): 9 s on 4 vCPUs (Intel Xeon 6975P-C).", "Our DFT code, HSE06 single point with band energies (28 atoms, 24 k-points, bands at 1 k-point): 1.7 min on 16 vCPUs (AMD EPYC).", "Our DFT code, r²SCAN single point with band energies (28 atoms, 48 k-points, bands at 4 k-points): 30 s on 4 vCPUs (AMD EPYC).", "Our DFT code, r²SCAN DFPT Γ-point phonons, permittivity and Born charges with their ground state (28 atoms, 24 k-points, further k-points of its own for the field's response): 82 s on 16 vCPUs (AMD EPYC).", "pydefect, finite-size charge corrections, 19 runs: 2 to 3 s each on 4 vCPUs, summing to 51 s.", "Its runs, timed or not, include those on the perfect crystal, and the semilocal search for the defect's structures."]}}